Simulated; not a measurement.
{"formula": "TaSbO4", "space_group": "Pnna", "property": "barrier to an ion's migration", "of": {"ion": "Sb", "charge": 3, "mechanism": "vacancy", "path": "the easiest"}, "method": {"name": "HSE06 in a supercell, on paths from nudged elastic bands in the learned potential PET-MAD", "program": "The DFT code, with UPET 0.3.1 and ASE 3.30 for the paths", "known_error": "In our tests on 21 barriers of charged defects in insulators, nearly all of them vacancies, HSE06 missed the measured one by 0.16 eV on average and was too low in 17, where r²SCAN missed by 0.13 eV; none of those had a charge of over 2, for which supercells err more."}, "notes": ["The barrier is the least energy, above the lowest form of one isolated vacancy, at which the hops that were found join into an endless path. The energy to make the vacancy, its binding to other defects, and zero-point motion are left out.", "The potential's own figures and the size corrections come from structures that the learned potential PET-MAD relaxed and DFT didn't. The potential was trained on r²SCAN, and has no notion of charge.", "Each energy has its own size correction, for the strain between the defect and its periodic copies, which the potential finds in a cell of 288 atoms. By a sum over point charges, the charge's interaction with its copies makes the barrier too high by about 2.0 eV divided by the static permittivity, which wasn't calculated.", "HSE06 samples the supercell's whole zone with one special k-point.", "The search follows a limited number of forms and hops, and can miss a lower path.", "Fixed settings of the search for hops, unless a run says otherwise: BFGS relaxes the defect's forms to 0.015 eV/Å or for 150 steps, whichever comes first. Each hop is first relaxed halfway along, in up to 5 of the roomiest ways past the atoms in between. Only hops that may bear on a barrier, and a few more, get a band, by one of those ways. Another way gets one only if its middle lies below that band's top, so a lower way can be missed. A band starts with 5 to 9 images between its ends, and has springs of 1 eV/Å² and the improved tangent. FIRE moves it to 0.3 eV/Å or for 25 steps, and then, with its top image climbing and looser limits for the others, to 0.04 eV/Å or for 80 steps. A band that passes a resting place is split there. A top image that hasn't settled is then moved on its own, by BFGS. A hop is given up if its ends relax to other places, if over 0.12 eV/Å is left on its top image, or if an atom jumps over 2.2 Å between images. In a larger cell BFGS relaxes each form and saddle to 0.01 eV/Å or for 110 steps, with a saddle kept from moving along its unstable mode, or along its band if none is found. It counts as lost there if its fastest atom's distance to one of its 4 nearest neighbours changes by over 0.3 Å. Any band still running 120 minutes into the search is stopped, and so is any relaxation at 180 minutes.", "Fixed settings of the denser bands in PET-MAD: up to 12 hops that still have no saddle, and may decide the easiest path or the barrier that was asked for, get such bands from two starts, and keep the lower. Those have 7 to 35 images between their ends, whatever number the run has set, and springs of 5 eV/Å². FIRE moves them whole for up to 250 steps, and only then do their top images climb, by BFGS. They are given up 220 minutes into the search, and in this potential the search's other two limits on time are 180 minutes longer than usual.", "Fixed settings of DFT's correction of a hop: it takes up to 10 quasi-Newton steps, which start from the potential's force constants and move no atom over 0.2 Å. They end once the next is predicted to change the energy by under 0.02 eV, or 0.06 after the last that is allowed, and that change is added. A saddle whose first forces reach 0.15 eV/Å (rms) is also tested by a step off it, if any step is left. HSE06 takes its own such steps after the semilocal functional's, from that one's geometry and force constants wherever it has settled the cell.", "The values leave out spin–orbit coupling.", "The remaining notes are on the crystal's structure and ground state.", "In a wide-gap oxide of Ti, V, Nb, Ta, Mo or W, the gap in r²SCAN is typically 0 to 15% below the measured edge of absorption, by our tests."], "caution": "Some of these results are doubtful; see the notes after them.", "structure": {"cell": {"a": 5.56, "b": 11.887, "c": 4.97}, "sites": [["Ta", "4d", 0.1236, 0.25, 0.25], ["Sb", "4c", 0.25, 0, 0.6958], ["O", "8e", 0.0808, 0.0948, 0.4165], ["O", "8e", 0.1513, 0.6991, 0.5075]], "relaxed_in": "r²SCAN", "starting_structure": "a calculated one from the Materials Project"}, "values": {"barrier_eV": 1.79, "path_crosses_the_crystal": "along a", "hops_calculated_in_DFT": [{"between": "two Sb sites", "length_Å": 4.11, "direction": "in the ac plane", "saddle_above_the_lowest_form_eV": 1.79}], "neighbours_of_the_moving_ion": {"at_the_limiting_saddle": "2 O at 1.92 to 1.97 Å", "nearest_other_atom_there": "O at 2.79 Å", "nearest_O_there_had_they_not_moved": "1.94 to 2.07 Å", "nearest_O_when_it_is_on_its_lattice_site": "4 at 2.02 to 2.23 Å"}, "size_correction_in_the_barrier_eV": 0.09, "by_the_learned_potential_alone": {"barrier_eV": 1.78, "energies_along_the_limiting_hop_without_size_correction_eV": [0.01, 0.13, 0.94, 1.68, 0.99, 0.53, 0.45, 0.27, 0.02], "limiting_hop_bows_by_Å": 0.7}}, "ground_state": {"method": "r²SCAN", "program": "dft", "energy_above_hull_meV_per_atom": 0, "magnetic_order": "none"}, "notes_on_the_results": {"notes": ["The supercell has 96 atoms and repeats every 11.1 Å, with the crystal's lattice held. The vacancy is made by removing Sb³⁺, against a uniform background charge, so no polaron goes with it. A real vacancy may take a lower charge than that. The lattice is r²SCAN's, and HSE06's own could give another barrier. The potential has no notion of charge, so its own energies may be those of another charge.", "In PET-MAD the perfect supercell is slightly unstable: relaxed from small random shifts, its atoms end up to 0.24 Å from their sites, and its energy falls by 0.8 meV per atom, or 0.08 eV in all. The hops are those of the distorted supercell, with one of each kind standing for the rest.", "For comparison, r²SCAN by the DFT code puts the limiting saddle 1.75 eV above the same form of the vacancy, with the same correction for the cell's size, where HSE06 has 1.79.", "On the vacancy as r²SCAN had relaxed it, HSE06 found forces of 0.13 eV/Å (rms), and took 1 step, which moved atoms by up to 0.06 Å. On the saddle as r²SCAN had relaxed it, HSE06 found forces of 0.14 eV/Å (rms), and took 1 step, which moved atoms by up to 0.06 Å.", "Of 5 candidate hops, the potential has a finished band for 3. With no correction for the cell's size, it has the limiting hop's top at 1.68 eV. The lowest hops that this calculation left to the potential are one of 3.39 Å in the ac plane, with its top at 1.54 eV; one of 5.97 Å in the bc plane, at 1.97 eV. Those with no finished band include one of 4.97 Å along c, whose roughly relaxed middle lies at 2.31 eV.", "In the supercell the potential has 1.68 eV for the saddle that limits its own easiest path, and on the same structures, with no atom moved, a second potential, PET-OMat, has 1.84 eV."]}, "run_times": {"this_property": ["HSE06 single point, 5 runs: from 6 s (24 atoms, 12 k-points) to 85 s (95 atoms, 1 k-point, charged cell) on 16 vCPUs, summing to 4.2 min.", "r²SCAN single point, 6 runs: from 10 s (24 atoms, 12 k-points) to 53 s (95 atoms, 1 k-point, charged cell) on 4 vCPUs (Intel Xeon), summing to 3.8 min.", "The learned potential PET-MAD, relaxations and nudged elastic bands for a vacancy's hops, then single points of the smaller cell in PET-OMat (95 atoms, at least 3 paths, minima and saddles relaxed again with 287 atoms): 51 min on 16 vCPUs (Intel Xeon).", "The learned potential PET-MAD, finite-difference Hessian to precondition DFT's steps, 2 runs (95 atoms): 84 s each on 4 vCPUs (AMD EPYC).", "Together these used 15 vCPU-hours."]}}